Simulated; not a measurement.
{"formula": "Be2SnGeP4", "space_group": "I-4", "property": "point defect", "of": {"defect": "P vacancy"}, "method": {"name": "DD-RSH-CAM supercell at one k-point, with the atoms held where r²SCAN left them after a search in PBEsol, and corrected for its size", "program": "VASP 6.6.1, with our DFT code for the band gap and the permittivities, and pydefect 0.10.1 for the correction", "known_error": "Seven anion vacancies' levels were 0.2 eV from measured ones on average."}, "notes": ["Charges from +3 to −1 were calculated, in a supercell of 48 atoms whose images lie 9.9 Å apart. There, at one mean-value k-point, away from Γ, VASP relaxed twelve defect structures with PBEsol, and then, with r²SCAN, the best at each charge that the defect held. A relaxation stops, often at its first step in the second functional, once it is predicted to gain under 4 meV more in the first or 8 meV in the second, and that gain is counted. One that runs out of steps may have up to 50 meV left. The size correction (after Kumagai and Oba) uses a static permittivity of 11.3 to 11.4 by axis.", "The remaining notes are on the crystal's structure and ground state.", "The gap in r²SCAN is typically 20 to 30% too narrow, by our tests."], "values": {"host_band_gap_eV": 1.69, "stable_charges": [1, 0, -1], "transition_levels": [{"charges": "+1/0", "above_valence_band_eV": 0.67, "below_conduction_band_eV": 1.02}, {"charges": "0/-1", "above_valence_band_eV": 1.15, "below_conduction_band_eV": 0.54}]}, "structure": {"cell": {"a": 5.298, "c": 10.646}, "sites": [["Be", "2a", 0, 0, 0], ["Be", "2c", 0, 0.5, 0.25], ["Sn", "2b", 0, 0, 0.5], ["Ge", "2d", 0, 0.5, 0.75], ["P", "8g", 0.2121, 0.235, 0.1302]], "relaxed_in": "r²SCAN", "starting_structure": "a calculated one from the Open Quantum Materials Database"}, "ground_state": {"method": "r²SCAN", "program": "our DFT code", "energy_above_hull_meV_per_atom": 15, "magnetic_order": "none"}, "notes_on_the_results": {"notes": ["VASP then ran DD-RSH-CAM on three of the defect's structures and on the perfect cell, with the atoms held. Those are the states that were stable in r²SCAN or might become so, and the hybrid hasn't tested any other charge. The valence-band top is the perfect cell's highest level, moved by r²SCAN's step from its k-point to the true top, and the gap of 1.7 eV is DD-RSH-CAM's by our DFT code. These values leave out spin–orbit coupling, which narrows the ground state's gap by 0.03 eV. DD-RSH-CAM's share of exact exchange falls from 100% at short range to 10% at long range, which is the inverse of the crystal's electronic permittivity, and is half way between at 0.4 Å.", "As the Fermi level rises through the gap, the defect's charge goes from +1 to 0, then −1. (+1/0) lies 0.67 eV above the valence-band top and 1.02 eV below the conduction-band bottom. (0/−1) lies 1.15 eV above the valence-band top and 0.54 eV below the conduction-band bottom.", "Counting from the valence-band top, the study from r²SCAN's energies, in HSE06's gap of 1.6 eV, has (+1/0) at 0.58 eV; (0/−1) at 1.11 eV. That puts (+1/0) 1.05 eV and (0/−1) 0.52 eV below HSE06's conduction-band bottom.", "At a charge of +1, its 2 nearest Be (at first 2.18 to 2.20 Å away) move about 0.4 Å outwards, its nearest Ge (at first 2.35 Å away) moves about 0.1 Å inwards, and its nearest Sn (at first 2.49 Å away) moves about 0.35 Å inwards. At a charge of 0, with one unpaired electron and 53% of the atoms' spin on one Ge and one Sn, its 2 nearest Be (at first 2.18 to 2.20 Å away) move about 0.4 Å outwards, its nearest Ge (at first 2.35 Å away) moves about 0.15 Å inwards, and its nearest Sn (at first 2.49 Å away) moves about 0.4 Å inwards. At a charge of −1, its 2 nearest Be (at first 2.18 to 2.20 Å away) move about 0.3 Å outwards, its nearest Ge (at first 2.35 Å away) moves about 0.2 Å inwards, and its nearest Sn (at first 2.49 Å away) moves about 0.5 Å inwards."]}, "run_times": {"this_property": ["Our DFT code, r²SCAN DFPT permittivity and Born charges with their ground state (8 atoms, 144 k-points, further k-points of its own for the field's response): 13 s on 16 vCPUs (AMD EPYC).", "Our DFT code, RPA@r²SCAN dielectric matrix at one q-point with its ground state (8 atoms, 9 k-points, 1,341 empty bands, 150 eV screening cutoff): 21 s on 16 vCPUs (AMD EPYC).", "Our DFT code, DD-RSH-CAM single point (8 atoms, 5×5×5 k-mesh): 48 s on 16 vCPUs (Intel Xeon).", "Our DFT code, DD-RSH-CAM's screened stand-in single point with band energies, 2 runs (8 atoms, 5×5×5 k-mesh): 73 s (bands at 3 k-points) and 81 s (bands at 1 k-point) on 16 vCPUs (Intel Xeon).", "Our DFT code, r²SCAN single point (8 atoms, 75 k-points): 8 s on 4 vCPUs (Intel Xeon Platinum 8259CL).", "Our DFT code, HSE06 single point with band energies, 2 runs (8 atoms, 5×5×5 k-mesh): 53 s (bands at 1 k-point) and 65 s (bands at 3 k-points) on 16 vCPUs (Intel Xeon).", "Our DFT code, r²SCAN single point with band energies (8 atoms, 128 k-points, bands at 4 k-points): 6 s on 4 vCPUs (AMD EPYC).", "Our DFT code, r²SCAN DFPT Γ-point phonons, permittivity and Born charges with their ground state (8 atoms, 144 k-points, further k-points of its own for the field's response): 26 s on 16 vCPUs (AMD EPYC).", "pydefect, finite-size charge corrections, 13 runs: 1 to 3 s each on 4 vCPUs, summing to 19 s.", "Its runs, timed or not, include those on the perfect crystal, and the semilocal search for the defect's structures."]}}